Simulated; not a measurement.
{"step": "CCHCC(O)CH2CH2CC* → CH2C(O)CCHC* + CH2CC*", "face": "Ir(100)", "about": "Part of a network of reactions for the thermal atomic layer deposition of Ir on itself. The slab was cut from the crystal at rev-vdW-DF2's lattice (a = 3.859 Å), and is 7.7 Å thick, with its lowest 60% of atoms held. In rev-vdW-DF2 its surface energy is 22% above that of the lowest face that was tried, (111). In rev-vdW-DF2's tests of this slab with Cl, CO and an adatom, a finer k-mesh than the energies' moved an energy of adsorption by up to 0.009 eV (0.5%), a wider cell (where the site was the same) by 0.02 eV (0.9%), and more held layers by 0.06 eV (3.3%), where the percentages are of those energies' mean size. This face is as it was cut. A real clean Ir(100) takes on a denser, nearly hexagonal top layer, which many adsorbates undo, and which wasn't calculated.", "method": "Plane-wave PAW DFT in our DFT code. rev-vdW-DF2 made the structures and vibrations, from starts that learned potentials proposed, and r²SCAN+rVV10, optB88-vdW and RPBE are single points on those structures. optB88-vdW is close kin to rev-vdW-DF2, so their agreement shows little, and RPBE has no dispersion, so it binds large fragments too weakly. A star marks what is adsorbed. Each fragment is alone in its cell on a clean face, where a film that grows is crowded and rough. Energies are electronic, with no zero-point energy unless they say so. The slab is Ir80, with its lowest 48 atoms held, in a cell of 1.19 nm² by 25 Å, with a dipole correction. Its k-mesh is 2×2 shifted for structures and 3×3 shifted for energies, which are extrapolated from a Gaussian smearing of 0.2 eV. Each energy had a search for lower electronic states. rev-vdW-DF2's also tested for a magnet, and the other methods have spin only where it found one. Wavenumbers are with the slab held still, so by the reduced mass the stretch of a bond to one of its atoms is too low, by up to about half where that atom is much the lighter. Reactants and products are each at their lowest found, and apart, from runs that aren't among those timed here. Atoms count as bonded within 1.22 times the sum of their covalent radii plus 0.1 Å, and hollows of different stacking aren't told apart.", "search": "The learned potential PET-MAD began 18 scans and 40 guesses with the bonds half made, and refined the lowest, which it also tried at 24 other places. Another learned potential climbed from 32 copies of the lowest tops. DFT tried 1 of the lowest paths, and a lower one may exist. Moves between sites and conformers are taken to be faster than the step. One calculator jumped between all these structures, which is the likely cause of any warning on its trajectory's energy.", "known_errors": ["Against 15 barriers of small molecules on Ru, Rh, Ir and NiAl, derived from measurements (three are those of functionals that match molecular beams, one of them RPBE), the mean absolute error was 0.41 eV (46% of the mean size) in rev-vdW-DF2, 0.50 (55%) in r²SCAN+rVV10, 0.35 (39%) in optB88-vdW and 0.16 (18%) in RPBE. On average rev-vdW-DF2 put the 7 from the gas 0.56 eV (77%) too low, the 5 splittings on the surface 0.29 eV (31%) too low and the 3 recombinations 0.28 eV (22%) too high. In rev-vdW-DF2, 29 differences between them of over 0.2 eV (0.87 on average) were 58% off, and 86% had the right sign. So rev-vdW-DF2 missed our pass mark (0.2 eV and 25%, with differences under 50% off and 85% right in sign). RPBE met it. Trends between faces are barely tested. No measured case had a halogen, a precursor or a large ligand, or was on Mo or a silicide.", "A random 162 steps were searched again on PET-MAD alone, about three times as hard and from another seed. In rev-vdW-DF2 its top was over 0.1 eV lower (about 14% of a typical barrier) in 24, and that much higher in 11. Only 10 of the lower ones were converged saddles that lead to the products, and those were at most 0.5 eV lower.", "As a test of the program alone, VASP made r²SCAN+rVV10 single points on the same structures for 1099 steps of smaller fragments without spin. Its barriers differed from our DFT code's by a mean 0.004 eV (0.6% of their mean size), and by at most 0.03."], "outcome": "The top is a saddle that was converged on DFT's forces, with a negative curvature along its mode. DFT relaxations from its two sides gave the structures before and after it. Those could stop at 0.05 eV/Å, so either may be a shelf and no true minimum.", "top_above_the_reactants_eV": {"rev-vdW-DF2": 1.41, "r²SCAN+rVV10": 1.49, "optB88-vdW": 1.28, "RPBE": 1.32, "range": "0.21 eV, 15% of their mean size (0.21 eV without RPBE)"}, "reaction_energy_eV": {"rev-vdW-DF2": -0.16, "r²SCAN+rVV10": -0.29, "optB88-vdW": -0.17, "RPBE": -0.14, "range": "0.15 eV, 79% of their mean size (0.13 eV without RPBE)", "signs": "agree"}, "rates": {"about": "By transition-state theory, at kT/h over the highest in free energy of the top and the two sides, with no tunnelling, diffusion or count of equivalent paths. Where two fragments meet, a constant is per site, and is to be multiplied by both coverages. The adsorbate's atoms vibrate harmonically on a rigid slab, with imaginary modes and those under 50 cm⁻¹ raised to that, which understates the entropy of what is loosely bound.", "°C": [200, 300, 400], "forward": {"rev-vdW-DF2_zero_point_change_to_the_top_eV": -0.11, "rev-vdW-DF2_prefactor_over_the_top_at_300_°C_per_s": "5.5e+13", "log10_rate_constant_per_s": {"rev-vdW-DF2": [-0.3, 2.2, 4.1], "r²SCAN+rVV10": [-1.1, 1.6, 3.5], "optB88-vdW": [1.1, 3.4, 5.0], "RPBE": [0.6, 3.0, 4.7], "range": [2.2, 1.8, 1.5], "range_without_RPBE": [2.2, 1.8, 1.5]}}, "backward": {"rev-vdW-DF2_zero_point_change_to_the_top_eV": -0.05, "rev-vdW-DF2_prefactor_over_the_top_at_300_°C_per_s": "3.2e+13", "log10_rate_constant_per_s": {"rev-vdW-DF2": [-2.8, 0.1, 2.2], "r²SCAN+rVV10": [-5.1, -1.7, 0.6], "optB88-vdW": [-1.5, 1.2, 3.1], "RPBE": [-1.7, 1.1, 3.0], "range": [3.6, 2.9, 2.5], "range_without_RPBE": [3.6, 2.9, 2.5]}}}, "in_rev-vdW-DF2": {"apart": {"CCHCC(O)CH2CH2CC*": "C to 2 Ir (×4); C to 1 Ir (×2); O to 1 Ir", "CH2C(O)CCHC*": "C to 2 Ir (×2); C to 1 Ir (×3); O to 1 Ir", "CH2CC*": "C to 2 Ir (×2); C to 1 Ir"}, "along_the_path": {"before": {"eV_against_the_top_on_the_structures_mesh": -1.28, "parting_C3–C6_Å": 1.54, "bonded": "C to 2 Ir (×4); C to 1 Ir (×2); O to 1 Ir"}, "top": {"eV_against_the_top_on_the_structures_mesh": 0.0, "parting_C3–C6_Å": 2.55, "bonded": "C to 2 Ir (×4); O to 1 Ir; C to 1 Ir"}, "after": {"eV_against_the_top_on_the_structures_mesh": -0.61, "parting_C3–C6_Å": 4.31, "bonded": "C to 2 Ir (×4); C to 1 Ir (×2); O to 1 Ir"}}, "at_the_top": {"bonds_to_the_slab_Å": {"C1–Ir(s)": [1.99, 1.99], "C2–Ir(s)": [2.1, 2.22], "O10–Ir(s)": [2.02], "C11–Ir(s)": [2.04, 2.24], "C12–Ir(s)": [2.24], "C14–Ir(s)": [1.94, 1.96]}, "own_bonds_Å": {"C1–C2": 1.42, "C2–C3": 1.39, "C6–C9": 1.38, "C9–O10": 1.32, "C9–C11": 1.47, "C11–C12": 1.43, "C12–C14": 1.45}, "bader_charge_e": -1.21, "bader_charges_e": {"C1": -0.3, "C2": -0.24, "C3": 0.01, "C6": -0.05, "C9": 0.66, "O10": -1.01, "C11": -0.21, "C12": -0.06, "C14": -0.31}, "work_function_eV": {"clean": 5.81, "with_it": 4.88}, "d_band_centre_of_the_bonded_atoms_when_clean_eV": -2.02, "largest_move_of_a_slab_atom_Å": 0.17, "wavenumbers_cm-1": "228i 105 139 158 176 243 279 293 323 337 374 403 417 433 458 552 562 590 615 647 666 680 757 807 864 951 968 978 1025 1129 1161 1262 1312 1346 1372 1446 1481 3029 3033 3078 3145 3174", "structure_Å": "C1 0.00 0.00 1.21; C2 0.07 -1.36 1.61; C3 -0.07 -2.11 2.77; H4 -0.13 -3.20 2.68; H5 -0.41 -1.65 3.70; C6 2.23 -2.79 3.66; H7 1.79 -3.64 4.17; H8 2.32 -1.85 4.20; C9 2.95 -2.95 2.49; O10 3.62 -1.92 2.03; C11 2.96 -4.19 1.69; C12 2.24 -5.38 2.03; H13 1.56 -5.48 2.88; C14 2.61 -6.57 1.28; Ir(s) -1.39 0.91 0.10; Ir(s) 1.34 0.92 0.07; Ir(s) -1.43 -1.87 0.07; Ir(s) 1.31 -1.82 -0.02; Ir(s) 4.10 -1.77 0.07; Ir(s) 1.34 -4.51 0.17; Ir(s) 4.16 -4.48 0.06; Ir(s) 1.31 -7.33 0.06; Ir(s) 4.06 -7.21 0.13"}}, "run_times": ["a search for a fragment's poses with the learned potential PET-MAD (94 atoms): 1,113 s on 16 vCPUs (Intel Xeon).", "a search for a step's saddles with the learned potential PET-MAD (94 atoms): 1,549 s on 16 vCPUs (AMD EPYC).", "rev-vdW-DF2 search for a saddle and its ends in our DFT code, with the learned potential PET-MAD choosing the steps (94 atoms): 788 s on 16 vCPUs (Intel Xeon).", "rev-vdW-DF2 relaxation of a slab in our DFT code (80 atoms): 58 s on 16 vCPUs (Intel Xeon).", "rev-vdW-DF2 single point on a slab in our DFT code, with a search for lower electronic states, 3 runs (80 to 94 atoms): 29 to 641 s each on 16 vCPUs (AMD EPYC).", "r²SCAN+rVV10 single point on a slab in our DFT code, with a search for lower electronic states, 2 runs (80 to 94 atoms): 193 to 204 s each on 16 vCPUs (AMD EPYC).", "optB88-vdW single point on a slab in our DFT code, with a search for lower electronic states, 2 runs (80 to 94 atoms): 49 to 128 s each on 16 vCPUs (AMD EPYC, Intel Xeon).", "RPBE single point on a slab in our DFT code, with a search for lower electronic states, 2 runs (80 to 94 atoms): 54 to 56 s each on 16 vCPUs (AMD EPYC).", "searches for saddles and their ends with a learned potential, and not DFT (94 atoms): 21 s on one shared H100.", "rev-vdW-DF2 force constants of an adsorbate by finite differences in our DFT code, 3 runs (94 atoms): 630 to 3,012 s each on 16 vCPUs (AMD EPYC, Intel Xeon)."]}